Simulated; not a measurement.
{"formula": "Fe6BP2", "space_group": "P-62m", "property": "magnetic moments under pressure", "method": {"name": "r²SCAN, from cells of slightly less and more volume with the shape and atoms relaxed, at 0 K", "program": "dft", "known_error": "In our tests of r²SCAN on three strongly magnetic metals, the net moment's fall with pressure was within 12% of the measured one in two of them, but three times too small in YFe₂, and in 29 crystals whose d ln m/d ln V was 1 or more, another meta-GGA found no magnetic order in half, and typically differed by a factor of two in the rest."}, "notes": ["The remaining notes are on the crystal's structure and ground state.", "r²SCAN puts the magnetic metals Cr, Fe and Co too low in energy beside many of their compounds, so one that has been made can seem unstable, most of all where that element is among its competing phases.", "r²SCAN can give a metal moments that are too large, or that the real one lacks, and can choose the wrong order."], "caution": "Some of these results are doubtful; see the notes after them.", "structure": {"cell": {"a": 5.953, "c": 3.047}, "sites": [["Fe", "3f", 0.3897, 0, 0], ["Fe", "3g", 0.7507, 0, 0.5], ["B", "1a", 0, 0, 0], ["P", "2d", "1/3", "2/3", 0.5]], "relaxed_in": "r²SCAN", "starting_structure": "a calculated one from the Open Quantum Materials Database"}, "values": {"log_moment_slope_with_log_volume": 1.09, "hydrostatic_bulk_modulus_GPa": 199}, "ground_state": {"method": "r²SCAN", "program": "dft", "energy_above_hull_meV_per_atom": 27, "magnetic_order": "ferromagnetic"}, "notes_on_the_results": {"notes": ["With 2% less and more volume (steps of 0.02 in ln V), and the shape and atoms relaxed, in the same magnetic order, the pressure changes by +4.45 and −3.49 GPa, which is a bulk modulus of 199 GPa. Each 1% of volume changes a by 0.30% and c by 0.40%.", "The integral of the spin density's size, which is 1.54 μB per atom, changes by −1.72% when squeezed and by +2.62% when stretched, so d ln m/d ln V is 1.09. The net moment changes by −0.155 and +0.301 μB per formula unit.", "Its elastic constants didn't settle whether the structure is mechanically stable, and these results are for it with its symmetry kept."]}, "run_times": {"this_property": ["r²SCAN relaxation in a fixed cell, 5 runs (9 atoms, 1,296 k-points, spin-polarised, 3 steps): 18 to 51 s each on 16 vCPUs, summing to 2.7 min."]}}